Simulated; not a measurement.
{"formula": "Mg3RhIr2Ga3", "space_group": "P-62m", "property": "electric field gradients and quadrupole couplings", "method": {"name": "r²SCAN", "program": "dft", "known_error": "These runs use's own PAW data, which differ from the ground state's."}, "notes": ["The gradients are for atoms at rest. Vzz is the tensor's principal value of largest size. A coupling is the size of eQVzz/h, for the isotope's tabulated quadrupole moment Q (Stone, IAEA, INDC(NDS)-0833, 2021).", "Spin–orbit coupling is left out, which can move the gradients at and beside Ir. In our tests it moved some heavy elements' by next to nothing, and Bi's in Bi₂Se₃ by over half."], "caution": "Some of these results are doubtful; see the notes after them.", "structure": {"cell": {"a": 7.256, "c": 3.053}, "sites": [["Mg", "3f", 0.3797, 0, 0], ["Rh", "1a", 0, 0, 0], ["Ir", "2d", "1/3", "2/3", 0.5], ["Ga", "3g", 0.7107, 0, 0.5]], "relaxed_in": "r²SCAN", "starting_structure": "a calculated one from the Alexandria database"}, "values": {"sites": {"Mg": {"Vzz_1e21_V_per_m2": -1.3, "asymmetry": 0.65, "isotope": "25Mg", "quadrupole_coupling_size_MHz": 6.28, "highest_NQR_line_MHz": 1.76}, "Rh": {"Vzz_1e21_V_per_m2": 0.95, "asymmetry": 0.0}, "Ir": {"Vzz_1e21_V_per_m2": -3.1, "asymmetry": 0.0, "Vzz_axis": "along c", "isotope": "191Ir", "quadrupole_coupling_size_MHz": 61.2, "highest_NQR_line_MHz": 30.6}, "Ga": {"Vzz_1e21_V_per_m2": 9.19, "asymmetry": 0.36, "isotope": "69Ga", "quadrupole_coupling_size_MHz": 38.0, "highest_NQR_line_MHz": 19.4}}}, "ground_state": {"method": "r²SCAN", "program": "dft", "energy_above_hull_meV_per_atom": 64, "magnetic_order": "none"}, "notes_on_the_results": {"notes": ["By Löwdin's projections in the DFT code, Ir's d orbitals hold 8.44 electrons, and dxy + dx²−y² − (dxz + dyz)/2 − dz² is 0.00, with z along the axis of Vzz. These counts move charge from anions to cations, so they compare only between sites with like neighbours, and to about 0.03 electron. A positive imbalance makes Vzz more positive, but uneven p orbitals, which aren't counted, often outweigh it.", "The gradient at Ir is less sure than the known error says.", "At Mg, Rh and Ga, a coarser mesh of k-points may change the gradient by up to a quarter, or by 0.04 × 10²¹ V/m² where it is small."]}, "run_times": {"this_property": ["r²SCAN single point with electric field gradients (9 atoms, 3,888 k-points): 2.6 min on 4 vCPUs (Intel Xeon).", "r²SCAN single point with electric field gradients on a coarser k-mesh as a check (9 atoms, 1,701 k-points): 61 s on 4 vCPUs (Intel Xeon).", "r²SCAN single point (9 atoms, 784 k-points): 28 s on 4 vCPUs (AMD EPYC).", "Together these used 16 vCPU-minutes."]}}